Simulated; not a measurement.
{"formula": "Mn2ZnN", "space_group": "R3m", "property": "electric field gradients and quadrupole couplings", "method": {"name": "r²SCAN", "program": "dft", "known_error": "In our tests on 74 crystals, none a known magnet or with a U, 83 quadrupole couplings lay typically 10% from the measured ones, but small ones can be far off, and in four salts with nearly degenerate d orbitals Fe's Mössbauer splittings were mostly 1.6 to 3 times too large."}, "notes": ["The gradients are for atoms at rest. Vzz is the tensor's principal value of largest size. A coupling is the size of eQVzz/h, for the isotope's tabulated quadrupole moment Q (Stone, IAEA, INDC(NDS)-0833, 2021). A site's number counts its element's sites in the structure's order.", "The gradients are those of the magnetic state, whose order, uneven filling of the orbitals or slight distortion can give a site a gradient or an asymmetry that the structure's symmetry forbids. Where it makes a site's atoms differ, the largest is given. An NQR line leaves out the hyperfine field of that order, which would split it.", "The remaining notes are on the crystal's structure and ground state.", "r²SCAN can give a metal moments that are too large, or that the real one lacks, and can choose the wrong order.", "r²SCAN's large moments on Mn made several metals' volumes over 5% too large in our tests."], "caution": "Some of these results are doubtful; see the notes after them.", "values": {"sites": {"Mn1": {"Vzz_1e21_V_per_m2": -1.23, "asymmetry": 0.79, "Vzz_axis": "at 17° to its shortest bond (to N)", "isotope": "55Mn", "quadrupole_coupling_size_MHz": 9.84, "highest_NQR_line_MHz": 2.69}, "Mn2": {"Vzz_1e21_V_per_m2": 0.93, "asymmetry": 0.94, "Vzz_axis": "at 74° to its shortest bond (to N)", "isotope": "55Mn", "quadrupole_coupling_size_MHz": 7.39, "highest_NQR_line_MHz": 1.97}, "Zn": {"Vzz_1e21_V_per_m2": -4.05, "asymmetry": 0.19, "isotope": "67Zn", "quadrupole_coupling_size_MHz": 12.0, "highest_NQR_line_MHz": 3.56}, "N": {"Vzz_1e21_V_per_m2": 0.86, "asymmetry": 0.97, "isotope": "14N", "quadrupole_coupling_size_MHz": 0.423, "highest_NQR_line_MHz": 0.42}}}, "structure": {"cell": {"a": 2.894, "c": 19.89}, "sites": [["Mn", "3a", 0, 0, 0], ["Mn", "3a", 0, 0, 0.2165], ["Zn", "3a", 0, 0, 0.4406], ["N", "3a", 0, 0, 0.6089]], "relaxed_in": "r²SCAN", "starting_structure": "a calculated one from the Alexandria database"}, "ground_state": {"method": "r²SCAN", "program": "dft", "energy_above_hull_meV_per_atom": 49, "magnetic_order": "antiferromagnetic"}, "notes_on_the_results": {"notes": ["By Löwdin's projections, Mn1's d orbitals hold 5.59 electrons, and dxy + dx²−y² − (dxz + dyz)/2 − dz² is −0.04, with z along the axis of Vzz; Mn2's d orbitals hold 5.59 electrons, and dxy + dx²−y² − (dxz + dyz)/2 − dz² is +0.06, with z along the axis of Vzz. These counts move charge from anions to cations, so they compare only between sites with like neighbours, and to about 0.03 electron. A positive imbalance makes Vzz more positive, but uneven p orbitals, which aren't counted, often outweigh it.", "At Zn and N, a coarser mesh of k-points may change the gradient by up to a quarter, or by 0.04 × 10²¹ V/m² where it is small.", "Where the asymmetry is near 1, Vzz's sign and axis say little.", "The remaining notes are on the crystal's structure and ground state.", "Another structure of this formula, one from OQMD in space group Cmcm, lies 33 meV per atom below the crystal.", "In its magnetic order, a distortion strains the crystal by up to 1.3% and shifts atoms by up to 0.02 Å, which is averaged out in the structure that is given."]}, "run_times": {"this_property": ["r²SCAN single point with electric field gradients, 2 runs (16 atoms, spin-polarised): 2.5 min (1,056 k-points) and 3.4 min (480 k-points) on 16 vCPUs.", "r²SCAN single point (16 atoms, 1,568 k-points, spin-polarised): 7.1 min on 16 vCPUs (Intel Xeon).", "Together these used 3.5 vCPU-hours."]}}